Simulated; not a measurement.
{"formula": "Cs4NaAg3F12", "space_group": "I4/mmm", "property": "a calculation that gave no result", "of": {"calculation": "a fit to the energies of spin orders", "settings": {"transition": "Néel"}}, "method": {"name": "a fit to the energies of spin orders, for the crystal as relaxed in r²SCAN", "program": "The DFT code for the ground state"}, "notes": ["The remaining notes are on the crystal's structure and ground state.", "r²SCAN can choose the wrong magnetic order, or give one to a crystal that really has none."], "caution": "Some of these results are doubtful; see the notes after them.", "structure": {"cell": {"a": 8.987, "c": 8.669}, "sites": [["Cs", "8f", 0.25, 0.25, 0.25], ["Na", "2a", 0, 0, 0], ["Ag", "2b", 0, 0, 0.5], ["Ag", "4c", 0, 0.5, 0], ["F", "4d", 0, 0.5, 0.25], ["F", "4e", 0, 0, 0.2587], ["F", "8i", 0.2689, 0, 0], ["F", "8j", 0.2637, 0.5, 0]], "relaxed_in": "r²SCAN", "starting_structure": "a calculated one from the Alexandria database"}, "ground_state": {"method": "r²SCAN", "program": "dft", "energy_above_hull_meV_per_atom": 0, "magnetic_order": "antiferromagnetic"}, "notes_on_the_results": {"notes": ["Those differ slightly, which adds to the error of any difference between the runs, and can by itself fail a check.", "The calculation in r²SCAN gave no ordering temperature. The couplings were to be fitted to the energies of collinear orders. 12 runs were made, in cells of up to 80 atoms, of which 5 are left out, for moments that changed their sizes or directions. The k-meshes have 18 to 36 points. That leaves too few to fix the couplings, so there are no values. Spins that turn over or change size with their order don't follow a Heisenberg model.", "The remaining notes are on the crystal's structure and ground state.", "The crystal's relaxation began in space group Im-3m with 20 atoms in the primitive cell, and didn't keep that symmetry.", "Against the structure on which the magnetic orders were first compared, the lowest one's relaxation strains the crystal by up to 2.1% and shifts atoms by up to 0.12 Å.", "Without a U, the gap in r²SCAN of a compound with moments on an open d shell can be several times too narrow."]}, "run_times": {"this_calculation": ["r²SCAN single point, 11 runs (spin-polarised): from 16 s (40 atoms, 36 k-points) to 50 s (80 atoms, 18 k-points) on 16 vCPUs, summing to 6.3 min.", "r²SCAN single point (40 atoms, 36 k-points, spin-polarised): 62 s on 16 vCPUs (Intel Xeon).", "Together these used 2.0 vCPU-hours."]}}